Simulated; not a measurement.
{"formula": "Cu2CdSiS4", "space_group": "Pmn2_1", "property": "relaxed structure and ground state", "method": {"name": "PBE", "program": "VASP 6.6.1", "in_general": "The crystal is relaxed with density functional theory in VASP, a plane-wave PAW code, using PBE, a GGA functional, with spin. DFT starts from a learned potential's guess (PET-MAD or PET-OMat) where that lies near the starting structure, and from the starting structure too where the guess goes far. A few collinear magnetic orders are tried wherever a moment survives, and the relaxation keeps the starting symmetry unless such an order lowers it. All this is at 0 K, for perfectly ordered crystals, without zero-point energy, spin–orbit coupling, a Hubbard U or long-range dispersion forces. VASP gives the energies, forces and stresses, and our own optimiser moves the atoms and the cell, with the stress corrected for the finite cutoff."}, "values": {"volume_Å3_per_atom": 19.62, "density_g_per_cm3": 4.19, "formation_energy_eV_per_atom": -0.519, "band_gap_eV": 0.95, "least_direct_gap_eV": 0.95, "magnetic_order": "none"}, "structure": {"cell": {"a": 7.668, "b": 6.509, "c": 6.29}, "sites": [["Cu", "4b", 0.2482, 0.1755, 0], ["Cd", "2a", 0, 0.3488, 0.4969], ["Si", "2a", 0, 0.6809, 0.9933], ["S", "2a", 0, 0.3594, 0.904], ["S", "2a", 0, 0.7087, 0.3364], ["S", "4b", 0.2242, 0.8408, 0.866]], "relaxed_in": "PBE", "starting_structure": "a calculated one from the Materials Project", "before_relaxation": {"space_group": "Pmn2_1", "cell": {"a": 7.661, "b": 6.495, "c": 6.284}, "sites": [["Cu", "4b", 0.2482, 0.1756, 0], ["Cd", "2a", 0, 0.349, 0.497], ["Si", "2a", 0, 0.6812, 0.993], ["S", "2a", 0, 0.3594, 0.9047], ["S", "2a", 0, 0.7099, 0.3356], ["S", "4b", 0.2239, 0.8411, 0.8655]]}}, "notes_on_the_results": {"notes": ["Relaxed Cu₂CdSiS₄: space group Pmn2_1, 16 atoms in the primitive cell, 19.62 Å³ per atom, 4.19 g/cm³", "Neighbours: Cu has 4 S (2 at 2.31, 1 at 2.33 and 1 at 2.34 Å) [CuS₄ tetrahedron, angles 102 to 114°]. Cd has 4 S (1 at 2.55, 1 at 2.56 and 2 at 2.58 Å) [CdS₄ tetrahedron]. Si has 4 S (2 at 2.16 and 2 at 2.17 Å) [SiS₄ tetrahedron, angles 105 to 112°]. S1 has 1 Si at 2.17 Å, 2 Cu at 2.33 Å and 1 Cd at 2.56 Å. S2 has 1 Si at 2.17 Å, 2 Cu at 2.31 Å and 1 Cd at 2.55 Å. S3 has 1 Si at 2.16 Å, 2 Cu at 2.31 and 2.34 Å and 1 Cd at 2.58 Å. The shortest Cu–Cd distance is 3.65 Å, Cu–Si 3.74 Å, Cd–Si 3.80 Å and Cu–Cu 3.81 Å.", "Formation energy: −0.519 eV per atom, from fcc Cu (space group Fm-3m), hcp Cd (space group P6_3/mmc), Si (space group Fd-3m) and orthorhombic S₈ (space group Fddd).", "Magnetism: no moments survive from a start with parallel spins.", "Band gap (PBE): 0.95 eV, direct, at Γ."]}, "run_times": {"this_calculation": ["VASP, PBE single point, 3 runs (16 atoms): from 54 s (3×3×3 k-mesh, spin-polarised, light settings) to 83 s (64 k-points) on 32 vCPUs (AMD EPYC), summing to 3.5 min.", "The learned potential PET-OMat, finite-difference Hessian to precondition DFT's relaxation, 2 runs (16 atoms): 9 to 11 s each on 4 vCPUs.", "VASP, PBE relaxation, 2 runs (16 atoms, 2 steps): 60 s (36 k-points) and 62 s (3×3×3 k-mesh) on 32 vCPUs (AMD EPYC).", "VASP, PBE single point with band energies (16 atoms, 72 k-points, bands at 99 k-points): 2.8 min on 32 vCPUs (AMD EPYC).", "Together these used 4.4 vCPU-hours."]}}